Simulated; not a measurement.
{"formula": "Li5Ni7O12", "space_group": "C2", "property": "band gap", "method": {"name": "HSE06, without phonons or spin–orbit coupling", "program": "dft", "known_error": "In our tests on 44 magnetic insulators of 3d metals, HSE06 missed the measured gap, mostly an edge of absorption, by 0.7 eV on average, and was usually too wide."}, "notes": ["The least direct gap is taken within one spin.", "HSE06's band edges were sought on its k-mesh, at points where the ground state's bands lie at or near their edges, and where its own levels pointed to a narrower gap. So a place that symmetry doesn't fix is usually taken from those bands, and is only rough.", "HSE06 can hold up moments and open a false gap in a compound that is really a metal, as many with one d electron or a mixed valence are.", "Coordinates of k are in the reciprocal axes of the conventional cell.", "The remaining notes are on the crystal's structure and ground state.", "r²SCAN+U can choose the wrong magnetic order, or give one to a crystal that really has none."], "caution": "The crystal's structure or ground state is in some doubt; see the notes after the results.", "values": {"band_gap_eV": 1.83, "gap_type": "indirect", "valence_top_at": "near k = (0.27, 1, 0.21)", "conduction_bottom_at": "near k = (0.25, 0.5, 0.25)", "least_direct_gap_eV": 1.92, "sizes_of_the_largest_moments_within_atomic_spheres_μB": {"Ni": 1.68, "O": 0.11}}, "structure": {"cell": {"a": 5.046, "b": 8.52, "c": 9.56, "beta": 98.88}, "sites": [["Li", "2a", 0, 0, 0], ["Li", "4c", 0.254, 0.8298, 0.2497], ["Li", "4c", 0.2484, 0.0012, 0.7542], ["Ni", "2a", 0, 0.3315, 0], ["Ni", "2a", 0, 0.6637, 0], ["Ni", "2b", 0, 0.1599, 0.5], ["Ni", "2b", 0, 0.4924, 0.5], ["Ni", "2b", 0, 0.8269, 0.5], ["Ni", "4c", 0.2449, 0.1604, 0.2468], ["O", "4c", 0.1077, 0.6502, 0.378], ["O", "4c", 0.1064, 0.5002, 0.8874], ["O", "4c", 0.1156, 0.0051, 0.38], ["O", "4c", 0.1126, 0.1802, 0.8816], ["O", "4c", 0.1136, 0.3226, 0.3878], ["O", "4c", 0.1504, 0.8201, 0.8914]], "relaxed_in": "r²SCAN+U (U = 2.4 eV on Ni)", "starting_structure": "a calculated one from the Materials Project"}, "ground_state": {"method": "r²SCAN+U", "program": "dft", "energy_above_hull_meV_per_atom": 18, "band_gap_eV": 0.6, "magnetic_order": "ferrimagnetic", "kind_of_order_is_decided_in_this_method": false}, "notes_on_the_results": {"notes": ["Both edges belong to the majority spin.", "The remaining notes are on the crystal's structure and ground state.", "The magnetic order is undecided, since the runs disagree on how the lowest states rank.", "Against the structure on which the magnetic orders were first compared, the lowest one's relaxation strains the crystal by up to 1.7% and shifts atoms by up to 0.14 Å."]}, "run_times": {"this_property": ["HSE06 single point with band energies (24 atoms, 32 k-points, bands at 8 k-points, spin-polarised): 2.0 min on 16 vCPUs (Intel Xeon)."]}}